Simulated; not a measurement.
{"property": "core-level binding energies and their shifts (XPS)", "surface": "bare cubic TaN(100), distorted", "species": "B2H6 (diborane), adsorbed whole. 2 of its H are each bonded to 1 Ta of the surface.", "slab": "The slab was cut from the bulk crystal, with 3 atomic layers. The lowest is held at the bulk's places. The best arrangements from annealing with the learned potential PET-MAD-S were at most 0.01 eV lower in DFT. Here its cell has 48 Ta, 48 N, 2 B and 6 H in all, on 1.54 nm², which makes 0.65 of the added species per nm². Real cubic TaN has vacancies. This perfect, thin slab distorts, which lifts one top N in four and lowers the energy by about 0.17 eV for each top Ta. That pattern is this cell's, not a measured one, and an adsorbate can change it. The clean face is metastable, as a rearranged form of a slab of 64 atoms lies about 0.9 eV lower in r²SCAN+rVV10.", "definition": "A binding energy is the energy that takes one electron out of that atom's core shell, with the other electrons relaxed and the nuclei held, as in the main line of an X-ray photoelectron spectrum (XPS). It counts from the Fermi level. For a shift from a gas, the clean face's work function is added. A shift is this line less the other, so that a positive one is a higher binding energy. Its initial-state part is the change in the depth of the shell's Kohn–Sham level without a hole, and its final-state part is the rest, which is negative where the hole is better screened. Satellites, multiplets and vibrations are left out.", "method": "Plane-wave PAW DFT in VASP 6.6.1, in r²SCAN, RPBE and PBEsol, all on that one structure, with a cutoff of 450 eV, real-space projectors, Gaussian smearing of 0.15 eV, a Γ-centred 3×3 mesh, and the Coulomb kernel cut off across the vacuum. The PAW files are Ta_pv, N_GW, B and H. Each energy is the difference of two self-consistent total energies, with and without the hole (ΔSCF). The hole is spherical and has no spin, and the rest of the core is frozen. The runs have no spin. The electron goes to the Fermi level. Our own classical correction, for a charge and its mirror image with the calculated dipole, takes out the repulsion of the hole's periodic images. Charges are Bader's, from critic2, and count the hole's own. They're only a rough guide to a shift, since a hole makes its atom's basin swell, and the border between two atoms of one element moves easily. So a species' gain of Bader electrons overstates what the hole draws from the slab, most of all where its atom is bonded to the surface. A bond here is a distance within about 0.4 Å of the sum of two covalent radii.", "scale": "The calculation gives only differences, so each functional is made to match one measured line of each element, which no shift depends on: B 1s at 199.98 eV in BCl3 gas (as given by Beach, 1985); Ta 4f7/2 at 21.6 eV from the Fermi level in tantalum (as given by the X-Ray Data Booklet); N 1s at 405.52 eV in NH3 gas (as given by Jana and Herbert, 2023).", "known_errors": "Our lab check was on faces of metals, clean and with atoms or small molecules. r²SCAN missed 19 measured shifts of the substrate's own top atoms by 0.07 eV on average, or 20% of their mean size (RPBE by 0.06 eV and PBEsol by 0.06 eV), and by 0.1 at most, and had the right sign in 15 of the 15 of 0.2 eV or more. It missed 34 binding energies by 0.20 eV on average, or 0.05% (RPBE by 0.26 eV and PBEsol by 0.27 eV), and by 0.7 at most. In a change of those from one species or surface to another it missed by 0.29 eV, or 23% of the changes' mean size. That met our own marks. It had no case like this one, with such a species on this sort of substrate, so these values' errors may be larger. The scale of Ta is set in a metallic crystal, and carries over to other materials less well. On such scales r²SCAN's binding energies of gases were off from measurements by -0.1 to +0.1 eV for Sn, -1.2 to -0.3 eV for Ti, -1.1 to -0.3 eV for Cr, +0.3 to +0.4 eV for Fe and +0.2 to +0.9 eV for Co (at most 0.3%), and no other element was tested. A distance between such a line and another element's has that error too, and shifts between like compounds should be surer. On the molecules by which we chose the PAW files, r²SCAN's shifts differed on average from those of all-electron PySCF, whose whole core relaxes, by 0.10 eV for B (3%; 5 molecules; 0.12 eV in the final-state part alone), 0.19 eV for Ta (6%; 3 molecules; 0.07 eV in the final-state part alone) and 0.04 eV for N (1%; 8 molecules; 0.02 eV in the final-state part alone). In tests on Al, Cu or Ru, a line moved by 0.02 eV on average and 0.07 at most with the holes twice as far apart, at the same coverage (6 holes, in PBEsol); by 0.01 eV on average and 0.02 at most with a finer k-mesh (6 holes, in PBEsol); by 0.04 eV on average and 0.14 at most with a cutoff of 600 eV and exact projectors (6 holes, in r²SCAN). At the top of a tall species the holes' distance moved one by 0.11 eV. No thicker slab of a metal was tested. No shift of a surface species from a free molecule was checked against measurements, and such a one also has the error of the face's vacuum level. The lines are for this coverage, and include the field of the species in the other cells. In three PBEsol tests outside metals, a quarter of the coverage moved a line by 0.14 to 0.37 eV, or 14 to 27% of the species' change to the vacuum level. A line also depends on its structure: bonds 0.02 Å shorter moved one molecule's Hf 4f by 0.22 eV.", "substrate": {"about": "Its own lines are of a hole in a supercell of 128 atoms of the bulk crystal, at the slab's calculated lattice. The scales' crystals have lattices of their own, so even a pure metal's line can differ a little from the one that sets its scale.", "doubt": "Ta's levels in the clean slab's middle lie 0.8 eV higher than the bulk's, from the Fermi level in r²SCAN. So the slab is probably too thin, or too distorted, and its lines and shifts may be off by as much.", "binding_energy_eV": {"Ta 4f7/2": {"r²SCAN": 24.02, "RPBE": 23.92, "PBEsol": 23.89}, "N 1s": {"r²SCAN": 398.42, "RPBE": 398.45, "PBEsol": 398.64}}, "clean_face's_work_function_eV": {"r²SCAN": 3.28, "RPBE": 3.18, "PBEsol": 3.49}, "work_function_with_the_species_in_r²SCAN_eV": 3.17}, "lines": [{"line": "B 1s", "atom": "B1", "which_is": "B in B2H6, bonded to 4 H and B", "atoms_like_it_with_itself": 2, "bond_lengths_ang": {"H": [1.18, 1.21, 1.32, 1.33], "B": [1.75]}, "height_over_the_clean_face's_outermost_heavy_atom_ang": 2.2, "binding_energy_eV": {"r²SCAN": 189.78, "RPBE": 190.04, "PBEsol": 189.9}, "shifts": [{"from": "free B2H6's B bonded to 4 H and B", "eV": {"r²SCAN": -3.74, "RPBE": -3.88, "PBEsol": -3.62}, "initial-state_part_in_r²SCAN_eV": 0.66, "final-state_part_in_r²SCAN_eV": -4.4}], "in_r²SCAN": {"bader_charge_without_and_with_the_hole_e": [1.76, -0.3], "species'_gain_of_bader_electrons_with_the_hole": 1.07, "correction_for_the_hole's_images_already_included_eV": 0.0}}, {"line": "Ta 4f7/2", "atom": "Ta2", "which_is": "surface Ta bonded to H and 5 N", "atoms_like_it_with_itself": 2, "bond_lengths_ang": {"H": [2.15], "N": [2.18, 2.18, 2.23, 2.27, 2.31]}, "height_over_the_clean_face's_outermost_heavy_atom_ang": -0.7, "binding_energy_eV": {"r²SCAN": 23.85, "RPBE": 23.72, "PBEsol": 23.7}, "shifts": [{"from": "the substrate's own line", "eV": {"r²SCAN": -0.17, "RPBE": -0.2, "PBEsol": -0.2}, "initial-state_part_in_r²SCAN_eV": -0.27, "final-state_part_in_r²SCAN_eV": 0.1}], "in_r²SCAN": {"bader_charge_without_and_with_the_hole_e": [1.77, 1.27], "correction_for_the_hole's_images_already_included_eV": 0.0}}], "agreement_of_the_functionals": {"shifts_whose_sign_they_agree_on": 2, "shifts_whose_sign_they_disagree_on": 0, "their_mean_span": "0.14 eV, or 7% of the shifts' mean size"}, "clean_face's_top_atoms'_binding_energies_in_r²SCAN_eV": ["Ta bonded to 5 N, 0.7 Å deep: 23.85"], "structure": {"about": "In Å, with z along the outward normal. The atoms with lines are numbered, and the rest of the species and the slab's nearest atoms follow.", "cell_ang": [[12.409, 0.0, 0.0], [0.0, 12.409, 0.0], [0.0, 0.0, 18.0]], "atoms": ["B1 0.00 0.00 0.00", "Ta2 -0.23 -0.75 -2.88", "B 0.00 1.75 0.00", "H -0.72 2.33 -0.80", "H -0.79 0.88 0.61", "H 0.58 2.40 0.80", "H 0.58 -0.64 0.81", "H 0.81 0.88 -0.55", "H -0.72 -0.58 -0.79", "Ta -0.24 2.48 -2.88", "N 1.29 0.87 -2.67", "N -0.38 -0.87 -5.05", "N 1.20 -2.26 -2.24", "N -1.94 -2.24 -2.79", "N -1.88 0.87 -2.80", "Ta 2.64 -0.82 -2.89", "N -1.94 3.98 -2.79", "Ta 1.05 0.87 -4.93", "N 1.20 4.00 -2.26", "Ta 1.29 -2.23 -4.91", "Ta -0.22 -3.71 -2.92", "Ta -1.67 0.87 -4.98", "Ta -2.11 -2.23 -4.98", "Ta -3.57 -0.60 -2.93", "Ta 2.64 2.56 -2.89", "Ta -3.57 2.34 -2.93", "N -0.39 -3.59 -5.04"]}, "run_times": ["the ground state of a slab in VASP, in PBEsol and then RPBE and then r²SCAN (104 atoms): 2,024 s on 16 vCPUs (Intel Xeon).", "a core hole of a slab in VASP, in PBEsol and then RPBE and then r²SCAN, 2 runs (104 atoms): 1,692 to 1,864 s each on 16 vCPUs (AMD EPYC)."]}